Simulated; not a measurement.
{"guest": "O", "face": "CoAl(110)", "about": "O on the face and between the atoms under it. That bears on whether it gathers at the face of a growing film of CoAl, or is buried in it. The face was cut from the crystal with a = 2.84 Å, with Al and Co outermost. It's the face that NiAl and RhAl have lowest in rev-vdW-DF2, and its surface energy is 5% above that of CoAl's own lowest, (210), at the middle of the film's range of chemical potentials. In r²SCAN+rVV10 a thinner clean slab has a lower magnetic state, which isn't used.", "coverage": "7 O atoms in the cell, or 10.3 on each nm². One goes under the face while the others stay on their sites.", "method": "Plane-wave PAW DFT in VASP 6.6.1, with its usual datasets at 450 eV. rev-vdW-DF2 made the structures, from the proposals of the learned potential PET-MAD. RPBE, BEEF-vdW and r²SCAN+rVV10 are single points on those, with all lengths scaled to each one's own lattice. The face is an ideal one, in a small cell with no other defect, and energies are electronic unless they say otherwise. The slab is Al36Co36, 10.1 Å thick with its lowest 24 atoms held, in a cell of 0.68 nm² by 23.5 Å. Its k-mesh is 3×3 for structures and 4×4 shifted for energies, which are extrapolated from a Gaussian smearing of 0.2 eV, and have a dipole correction. The slab's runs have no spin, and each state was tested for a magnet from one start in rev-vdW-DF2. Against rev-vdW-DF2's, lengths are +1.3% in RPBE, +0.7% in BEEF-vdW, -0.7% in r²SCAN+rVV10. A depth is measured from the surface that a ball of radius 4 Å traces as it rolls over the film's nuclei. An atom is on the face where that is negative, shallow down to 2.15 Å, and deep from there to 4.3 Å.", "search": "PET-MAD relaxed 64 layers on the lone atom's sites, and DFT 2 of them. The layer is the lowest whose atoms all stay apart and on the face. The atom that goes under is PET-MAD's most weakly bound, among those whose removal moves no other by over 0.9 Å, if there are any. PET-MAD relaxed 480 starts of that atom, on the face and under it, and found 132 minima that leave the other atoms on their sites. DFT relaxed the lowest few of each zone, and also started in up to three shallow holes where PET-MAD has no minimum. A zone's state is the lowest that ended there. Any structure in which whole planes of the film had slid was set aside, even if lower, since these values are for the unfaulted film. PET-MAD then tried 192 bands between near minima, and 96 pushes of the atom. A top is the highest saddle that DFT converged on the lowest route that was found between two states, and was followed down on both sides. A route may begin at any site on the face whose depth is less than −0.8 Å, since moves along the face are taken to be easier. A lower state or route may exist, and a hop this near the face needn't have the bulk's barrier. Last, as a test, each buried state with a film atom over 0.6 Å off its clean site was shaken at random, by about 0.08 Å an atom, and relaxed again. One such shake can miss an unstable state.", "known_errors": ["Our check against measurements, mostly quoted ones, had only lone atoms in pure metals, with no halogen and only two on a lattice site. It added the interstitials' zero-point energies. For the deepest H's energy against the enthalpy of solution in the bulk, in 14 cases (H), rev-vdW-DF2 was off by a mean 0.11 eV (24% of their mean size), and by 21% in the changes between them, which met our mark. The first figure is 42% in RPBE, 52% in BEEF-vdW and 23% in r²SCAN+rVV10. For the face's state against the deepest, beside the enthalpy of segregation, in 15 cases (C, S, Si and H), rev-vdW-DF2 was off by a mean 0.29 eV (23% of their mean size), and by 56% in the changes between them, which missed our mark. The first figure is 25% in RPBE, 25% in BEEF-vdW and 30% in r²SCAN+rVV10. Those on a lattice site were off by 0.70 eV (50%) and 0.75 eV (79%), against measurements that we had marked beforehand as weak.", "For the barriers against measured ones, most of which are of diffusion in the bulk and were set beside the inner hop's, in 15 cases (C, H, N and O), rev-vdW-DF2 was off by a mean 0.24 eV (18% of their mean size), and by 34% in the changes between them, which missed our mark. The first figure is 17% in RPBE, 19% in BEEF-vdW and 19% in r²SCAN+rVV10.", "In random samples, the differences between a case's states and tops moved by a mean 0.01 eV (1% of their mean size) and at most 0.10 eV, in 174 cases, with two more k-points each way in rev-vdW-DF2. Lone atoms' formation energies then moved by a mean 0.01 eV (1% of their mean size) and at most 0.14 eV, in 171 cases. The Bader charges' grid wasn't tested.", "Our DFT code, a second code with its own datasets, differed on the energies between states and tops by a mean 0.02 eV (1% of their mean size) and at most 0.14 eV, in 122 cases, and in r²SCAN+rVV10 by a mean 0.02 eV (1% of their mean size) and at most 0.15 eV, in 122 cases. It didn't repeat the formation energies.", "On lattice sites, a larger slab moved those differences in rev-vdW-DF2 by a mean 0.11 eV (13% of their mean size) and at most 0.53 eV, in 18 cases, and the formation energies by a mean 0.09 eV (5% of their mean size) and at most 0.59 eV, in 20 cases.", "Between the atoms, a larger slab moved those differences in rev-vdW-DF2 by a mean 0.08 eV (4% of their mean size) and at most 0.37 eV, in 9 cases, and the formation energies by a mean 0.05 eV (4% of their mean size) and at most 0.20 eV, in 9 cases.", "With three times the starts, on the same potential, 1 of 119 states and 1 of 15 tops were new or over 0.05 eV lower."], "states": {"on the face": {"mean_formation_energy_eV": {"from": "H2O less H2, in the gas", "rev-vdW-DF2": -0.94, "RPBE": -0.53, "BEEF-vdW": -0.85, "r²SCAN+rVV10": -1.05, "range": "0.52 eV, 62% of their mean size", "signs": "agree"}, "in_rev-vdW-DF2": {"depth_Å": -1.27, "height_over_the_clean_face's_outermost_atoms_Å": 1.05, "nearest_neighbours_Å": {"Al": [1.78, 1.79], "Co": [2.02]}, "nearest_other_guest_Å": 2.95, "bader_charge_e": -1.41, "largest_move_of_a_film_atom_Å": 0.88, "strain_energy_of_the_film_without_its_guests_on_the_structures_mesh_eV": 2.89, "wavenumbers_cm-1": "268 488 597", "it_and_its_neighbours_Å": "O 0.00 0.00 1.05; Al 0.89 -1.23 0.12; Al -0.09 1.53 0.12; Co -1.44 -0.51 -0.28; O 3.62 1.21 1.14; O 2.69 4.06 1.20; O 2.01 -2.23 1.14; O -0.02 -4.52 1.23; O 0.10 2.95 1.20; O -2.88 -1.02 1.05"}}, "shallow": {"energy_over_that_on_the_face_eV": {"rev-vdW-DF2": 0.93, "RPBE": 1.24, "BEEF-vdW": 1.09, "r²SCAN+rVV10": 1.12, "range": "0.31 eV, 28% of their mean size", "signs": "agree"}, "in_rev-vdW-DF2": {"depth_Å": 1.21, "height_over_the_clean_face's_outermost_atoms_Å": -0.76, "nearest_neighbours_Å": {"Al": [1.91, 2.02], "Co": [1.95, 1.96, 2.07, 2.11]}, "nearest_other_guest_Å": 2.59, "bader_charge_e": -1.31, "largest_move_of_a_film_atom_Å": 1.12, "strain_energy_of_the_film_without_its_guests_on_the_structures_mesh_eV": 3.91, "wavenumbers_cm-1": "381 420 467", "it_and_its_neighbours_Å": "O 0.00 0.00 -0.76; Al -0.44 -0.22 1.09; Co 0.63 1.82 -0.43; Co 1.63 -1.01 -0.37; Al 1.30 0.43 -2.24; Co -1.21 1.07 -2.04; Co -0.22 -1.63 -2.08; O -0.89 -1.92 1.13; O -1.69 0.98 1.21; O 3.10 2.56 1.06; O 1.26 0.10 1.51; O 4.19 -0.21 1.20; O 1.32 -4.03 1.13"}}, "deep": {"energy_over_that_on_the_face_eV": {"rev-vdW-DF2": 2.35, "RPBE": 2.6, "BEEF-vdW": 2.63, "r²SCAN+rVV10": 2.94, "range": "0.59 eV, 22% of their mean size", "signs": "agree"}, "in_rev-vdW-DF2": {"depth_Å": 2.58, "height_over_the_clean_face's_outermost_atoms_Å": -2.28, "nearest_neighbours_Å": {"Co": [1.86, 1.87], "Al": [1.89, 1.91, 1.99]}, "nearest_other_guest_Å": 3.79, "bader_charge_e": -1.54, "largest_move_of_a_film_atom_Å": 1.06, "strain_energy_of_the_film_without_its_guests_on_the_structures_mesh_eV": 4.32, "wavenumbers_cm-1": "346 398 638", "it_and_its_neighbours_Å": "O 0.00 0.00 -2.28; Co 0.71 -1.70 -2.01; Co -0.53 1.69 -1.68; Al 0.07 -0.03 -4.17; Al -1.79 -0.64 -2.05; Al 1.90 0.62 -2.25; O -0.06 -1.58 1.16; O -1.02 1.26 1.47; O 3.98 2.97 1.15; O 1.98 0.64 1.26; O -3.61 0.05 1.21; O 2.15 -3.69 1.21"}}}, "barriers": {"rates": "By transition-state theory for one atom, at kT/h over the highest in free energy of the top and the two states, with no tunnelling or count of equivalent paths. Only that atom vibrates, harmonically and as in rev-vdW-DF2, with modes under 50 cm⁻¹ raised to that. At a top it has the two modes across its own motion.", "°C": [200, 300, 400], "from the face to the shallow state": {"route": "PET-MAD's route has 4 saddles, of which DFT tried the highest 4. DFT tried the tops of 3 routes.", "inward": {"barrier_eV": {"rev-vdW-DF2": 1.47, "RPBE": 1.71, "BEEF-vdW": 1.57, "r²SCAN+rVV10": 1.69, "range": "0.24 eV, 15% of their mean size"}, "rev-vdW-DF2_zero_point_change_to_the_top_eV": 0.0, "rev-vdW-DF2_prefactor_at_300_°C_per_s": "4.9e+12", "log10_rate_constant_per_s": {"rev-vdW-DF2": [-3.0, -0.3, 1.7], "RPBE": [-5.5, -2.3, -0.1], "BEEF-vdW": [-4.0, -1.1, 1.0], "r²SCAN+rVV10": [-5.4, -2.2, 0.0], "range": [2.5, 2.0, 1.8]}}, "outward": {"barrier_eV": {"rev-vdW-DF2": 0.54, "RPBE": 0.46, "BEEF-vdW": 0.47, "r²SCAN+rVV10": 0.58, "range": "0.12 eV, 23% of their mean size"}, "rev-vdW-DF2_zero_point_change_to_the_top_eV": 0.0, "rev-vdW-DF2_prefactor_at_300_°C_per_s": "5.1e+12", "log10_rate_constant_per_s": {"rev-vdW-DF2": [6.8, 7.9, 8.6], "RPBE": [7.7, 8.6, 9.2], "BEEF-vdW": [7.6, 8.5, 9.1], "r²SCAN+rVV10": [6.5, 7.6, 8.3], "range": [1.2, 1.0, 0.9]}}, "top_in_rev-vdW-DF2": {"depth_Å": -0.21, "height_over_the_clean_face's_outermost_atoms_Å": 0.43, "nearest_neighbours_Å": {"Al": [1.77, 1.81], "Co": [1.79]}, "nearest_other_guest_Å": 2.35, "bader_charge_e": -1.41, "largest_move_of_a_film_atom_Å": 1.4, "strain_energy_of_the_film_without_its_guests_on_the_structures_mesh_eV": 5.66, "wavenumbers_cm-1": "570 774", "it_and_its_neighbours_Å": "O 0.00 0.00 0.43; Al -0.66 -1.62 0.71; Co 1.40 0.65 -0.49; Al -1.18 1.08 1.27; O -1.95 -0.58 1.59; O -2.50 2.25 1.16; O 2.56 4.10 1.15; O 0.16 2.34 1.61; O 2.97 1.13 0.99; O 0.71 -2.70 1.09"}, "minima_on_its_two_sides_in_rev-vdW-DF2": {"outer": {"is": "on the face", "depth_Å": -1.11, "eV_against_the_top_on_the_structures_mesh": -0.58}, "inner": {"is": "with a further guest on another site", "depth_Å": 0.38, "eV_against_the_top_on_the_structures_mesh": -0.2}}}, "from the shallow state to the deep state": {"route": "PET-MAD's route has 2 saddles, of which DFT tried the highest 1. DFT tried the tops of 2 routes.", "inward": {"barrier_eV": {"rev-vdW-DF2": 1.56, "RPBE": 1.49, "BEEF-vdW": 1.67, "r²SCAN+rVV10": 1.9, "range": "0.41 eV, 25% of their mean size"}, "rev-vdW-DF2_zero_point_change_to_the_top_eV": -0.01, "rev-vdW-DF2_prefactor_at_300_°C_per_s": "6.7e+12", "log10_rate_constant_per_s": {"rev-vdW-DF2": [-3.7, -0.8, 1.3], "RPBE": [-3.0, -0.2, 1.8], "BEEF-vdW": [-4.8, -1.7, 0.5], "r²SCAN+rVV10": [-7.3, -3.7, -1.3], "range": [4.3, 3.5, 3.1]}}, "outward": {"rev-vdW-DF2_zero_point_change_to_the_top_eV": -0.02, "rev-vdW-DF2_prefactor_at_300_°C_per_s": "7.1e+12"}, "top_in_rev-vdW-DF2": {"depth_Å": 2.17, "height_over_the_clean_face's_outermost_atoms_Å": -1.9, "nearest_neighbours_Å": {"Co": [1.81, 1.82], "Al": [1.87, 2.1, 2.2]}, "nearest_other_guest_Å": 3.41, "bader_charge_e": -1.46, "largest_move_of_a_film_atom_Å": 1.07, "strain_energy_of_the_film_without_its_guests_on_the_structures_mesh_eV": 4.01, "wavenumbers_cm-1": "350 734", "it_and_its_neighbours_Å": "O 0.00 0.00 -1.90; Co 0.80 -1.62 -2.08; Co -0.44 1.76 -1.99; Al -1.78 -0.57 -2.06; Al 1.95 0.70 -2.22; Al 0.11 0.06 -4.10; O 0.01 -1.54 1.14; O -0.90 1.31 1.24; O 4.03 3.03 1.15; O 2.07 0.73 1.25; O -3.50 0.11 1.25; O 2.18 -3.69 1.13"}, "minima_on_its_two_sides_in_rev-vdW-DF2": {"outer": {"is": "shallow", "depth_Å": 1.0, "eV_against_the_top_on_the_structures_mesh": -1.19}, "inner": {"is": "deep", "depth_Å": 2.58, "eV_against_the_top_on_the_structures_mesh": -0.11}}}}, "doubts": ["Some of these results are doubtful; see the notes after them."], "notes_on_the_results": {"doubts": ["The state on the face is 0.03 eV lower with spin in rev-vdW-DF2, with a moment of 2.9 μB. Every method's energy includes that gain, and the structure wasn't relaxed with it.", "The shallow state is 0.02 eV lower with spin in rev-vdW-DF2, with a moment of 3.0 μB. Every method's energy includes that gain, and the structure wasn't relaxed with it.", "The shallow state isn't the lowest that was found. A structure with a further guest on another site lies 0.39 eV lower, in rev-vdW-DF2 on the structures' mesh, and such structures weren't sought for themselves.", "The deep state is 0.04 eV lower with spin in rev-vdW-DF2, with a moment of 3.8 μB. Every method's energy includes that gain, and the structure wasn't relaxed with it.", "The top before the shallow state is 0.03 eV lower with spin in rev-vdW-DF2, with a moment of 3.3 μB. Every method's energy includes that gain, and the structure wasn't relaxed with it."]}, "run_times": ["rev-vdW-DF2 single points on a crystal at several volumes in VASP (2 atoms): 338 s on 16 vCPUs (AMD EPYC).", "RPBE single points on a crystal at several volumes in VASP (2 atoms): 24 s on 16 vCPUs (AMD EPYC).", "BEEF-vdW single points on a crystal at several volumes in VASP (2 atoms): 388 s on 16 vCPUs (AMD EPYC).", "r²SCAN+rVV10 single points on a crystal at several volumes in VASP (2 atoms): 83 s on 16 vCPUs (AMD EPYC).", "a search with the learned potential PET-MAD, 12 runs (72 to 79 atoms): 18 to 5,217 s each on 16 vCPUs (AMD EPYC, Intel Xeon).", "rev-vdW-DF2 relaxation of a slab in VASP, with the learned potential PET-MAD choosing the steps, 24 runs (72 to 79 atoms): 583 to 3,081 s each on 16 vCPUs (AMD EPYC, Intel Xeon).", "rev-vdW-DF2 single point on a slab in VASP, with Bader's charges by critic2, 11 runs (72 to 79 atoms): 588 to 947 s each on 16 vCPUs (AMD EPYC, Intel Xeon).", "RPBE, BEEF-vdW and r²SCAN+rVV10 single points on a slab in VASP, 8 runs (72 to 79 atoms): 1,439 to 3,974 s each on 16 vCPUs (AMD EPYC, Intel Xeon).", "rev-vdW-DF2 test for spin in VASP (72 atoms): 4,205 s on 16 vCPUs (Intel Xeon).", "rev-vdW-DF2 test for spin, force constants of a guest, and single point without it in VASP, 7 runs (79 atoms): 3,157 to 11,304 s each on 16 vCPUs (AMD EPYC, Intel Xeon).", "rev-vdW-DF2 search for a saddle in VASP, with the learned potential PET-MAD choosing the steps, 12 runs (79 atoms): 777 to 4,063 s each on 16 vCPUs (AMD EPYC, Intel Xeon).", "rev-vdW-DF2 relaxations from a saddle's two sides in VASP, with the learned potential PET-MAD choosing the steps, 3 runs (79 atoms): 2,285 to 3,741 s each on 16 vCPUs (AMD EPYC, Intel Xeon).", "rev-vdW-DF2 band between two minima in VASP, with the learned potential PET-MAD choosing the steps (79 atoms): 2,421 s on 32 vCPUs (AMD EPYC).", "rev-vdW-DF2 relaxation of a molecule, and its single points in four functionals, in VASP, 2 runs (2 to 3 atoms): 132 to 209 s each on 16 vCPUs (AMD EPYC)."]}